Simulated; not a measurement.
{"formula": "CoF3", "space_group": "C2/c", "property": "dielectric response", "method": {"name": "r²SCAN+U (U = 2.3 eV on Co) finite displacements for the vibrations and the Born charges, by forces and Berry phases, and HSE06 perturbation theory for the electronic permittivity, at 0 K, in its magnetic order and averaged over that order's domains", "program": "dft", "known_error": "In our tests of this method on magnetic insulators in which HSE06 gave a value, most of them with a U, the electronic permittivity was typically 5% from the measured one (12 crystals, whose mean errors reached 10%), and the static one typically 7% (15, many measured at room temperature, whose mean errors reached 21%)."}, "notes": ["Perturbation theory here doesn't take r²SCAN with spin, so the electronic permittivity is HSE06's, on the same structure.", "The indices and the reflectance, at normal incidence, hold well below the gap and above the vibrations, and the polarisability is by Clausius and Mossotti's relation. A single permittivity is a mean over directions, and the single index and the reflectance follow from the mean electronic permittivity. The principal indices are listed lowest first, and the birefringence is their spread.", "Tensors have x along a and y in the plane of a and b, and a Born tensor is that of the atom at its site's listed position, with a row for each direction of the field. An element's sites are numbered in the structure's order.", "The listed frequencies are harmonic, at Γ and transverse, with each degenerate set given once. Stability away from Γ wasn't calculated.", "The remaining notes are on the crystal's structure and ground state.", "In our tests on five chlorides and bromides, the gap in r²SCAN with a U was up to 1.5 eV too narrow. We have tested no fluoride, whose gap may be several eV too narrow.", "r²SCAN+U can choose the wrong magnetic order, or give one to a crystal that really has none.", "With a U, an order of the d orbitals can distort a crystal far more than it really does."], "values": {"static_permittivity": 8.43, "electronic_permittivity": 2.94, "ionic_permittivity": 5.5, "refractive_index": 1.71, "principal_refractive_indices": [1.689, 1.694, 1.756], "birefringence": 0.067, "reflectance_below_the_gap": 0.069, "electronic_polarisability_Å3_per_formula_unit": 4.49, "static_permittivity_tensor": [[8.28, 0, -0.89], [0, 8.52, 0], [-0.89, 0, 8.49]], "electronic_permittivity_tensor": [[2.92, 0, -0.1], [0, 2.87, 0], [-0.1, 0, 3.02]], "born_charges_e": [{"site": "Co", "mean": 3.84, "tensor": [[3.85, -0.45, -0.21], [0.68, 3.7, -0.1], [-0.16, -0.12, 3.96]]}, {"site": "F1", "mean": -1.25, "tensor": [[-1.8, 0, -0.85], [0, -0.67, 0], [-0.88, 0, -1.28]]}, {"site": "F2", "mean": -1.29, "tensor": [[-1.02, -0.51, 0.53], [-0.54, -1.51, 0.79], [0.52, 0.78, -1.34]]}], "infrared_active_frequencies_cm-1": [171, 175, 212, 217, 225, 239, 355, 367, 385, 507, 521, 528], "permittivity_that_each_adds": [0.56, 0.22, 1.3, 0.01, 0.54, 0.72, 0.35, 0.17, 0.02, 0.56, 0.64, 0.41], "other_optical_frequencies_cm-1": [120, 121, 204, 208, 281, 294, 333, 387, 623], "highest_polar_longitudinal_frequency_cm-1": 690}, "measured": ["Measured on CoF3 (R-3c): refractive index 1.703 (at 589 nm, middle principal value).", "Measured on CoF3 (R-3c): refractive index 1.726 (at 589 nm, greatest principal value).", "Measured on CoF3 (R-3c): refractive index 1.726 (at 589 nm, along c)."], "structure": {"cell": {"a": 8.54, "b": 5.04, "c": 5.253, "beta": 121.89}, "sites": [["Co", "4c", 0.25, 0.25, 0], ["F", "4e", 0, 0.6311, 0.25], ["F", "8f", 0.1917, 0.0623, 0.243]], "relaxed_in": "r²SCAN+U (U = 2.3 eV on Co)", "starting_structure": "a measured one from the Crystallography Open Database"}, "ground_state": {"method": "r²SCAN+U", "program": "dft", "energy_above_hull_meV_per_atom": 0, "magnetic_order": "antiferromagnetic"}, "notes_on_the_results": {"notes": ["Of the 5.50 that the ions add to the mean permittivity, 1.30 comes from the vibration at 212 cm⁻¹ (kinetic energy 50% Co and 50% F), 0.72 from that at 239 cm⁻¹ (58% F and 42% Co) and 0.64 from that at 521 cm⁻¹ (79% F and 21% Co). The lowest vibration that adds 0.1 or more is at 171 cm⁻¹ (90% F and 10% Co), and adds 0.56. The polar vibrations' mean frequency, weighted by what each adds and taken over inverse squares, is 249 cm⁻¹.", "The lowest optical vibration's kinetic energy is 100% F, and the highest one's 100% F.", "The structure's symmetry forbids piezoelectricity.", "For comparison, the crystal was relaxed again and calculated wholly in PBEsol, with a U of 3.32 eV on Co. Its volume there is 3.3% larger. That gives a mean electronic permittivity of 3.99 and a static one of 10.4, with the lowest vibration at 98 cm⁻¹. That relaxation, and any run in PBEsol with phonons or Berry phases, count in this record's times, but not in its values.", "The remaining notes are on the crystal's structure and ground state.", "The crystal's relaxation began in space group R-3c with 8 atoms in the primitive cell, and didn't keep that symmetry."]}, "run_times": {"this_property": ["r²SCAN+U finite-difference Γ-point phonons with their ground state (8 atoms, 168 k-points, spin-polarised): 15 min on 16 vCPUs (Intel Xeon).", "r²SCAN+U single point with Berry-phase polarisation, 25 runs (8 atoms, 6×6×6 k-mesh, spin-polarised): 34 to 65 s each on 16 vCPUs, summing to 19 min.", "HSE06 single point (8 atoms, 48 k-points, spin-polarised): 4.5 min on 16 vCPUs (AMD EPYC).", "HSE06 DFPT permittivity and Born charges with their ground state (8 atoms, 48 k-points, 192-point k-mesh for the field's response in a reduced basis, 3×3×3 k-mesh for the exact exchange in that response, spin-polarised): 27 min on 32 vCPUs (AMD EPYC).", "PBEsol+U single point, 4 runs (8 atoms, spin-polarised): from 5 s (60 k-points, light settings) to 14 s (5×5×5 k-mesh) on 4 vCPUs (AMD EPYC), summing to 34 s.", "PBEsol+U search for the lowest filling of the orbitals, 2 runs (8 atoms, 3×3×3 k-mesh, spin-polarised, light settings): 5 to 11 s each on 4 vCPUs (AMD EPYC).", "PBEsol+U relaxation, 2 runs (8 atoms, spin-polarised): 12 s (5×5×5 k-mesh, 10 steps) and 14 s (448 k-points, 2 steps) on 16 vCPUs (AMD EPYC).", "PBEsol+U single point with band energies, 3 runs (8 atoms, 448 k-points, spin-polarised): from 8 s (bands at 54 k-points) to 16 s (bands at 263 k-points) on 16 vCPUs (AMD EPYC), summing to 35 s.", "PBEsol+U DFPT Γ-point phonons, permittivity and Born charges with their ground state (8 atoms, 168 k-points, 384-point k-mesh for the field's response in a reduced basis, spin-polarised): 7.8 min on 16 vCPUs (Intel Xeon).", "Together these used 27 vCPU-hours."]}}